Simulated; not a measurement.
{"material": "K₀.₅Na₀.₅TaO₃/CaHf₀.₇₅Ti₀.₂₅O₃ on CaHf₀.₇₅Ti₀.₂₅O₃(001)", "family": "junctions of perovskite oxides", "design": {"substrate": "CaHf0.75Ti0.25O3", "face": "001", "first": "K0.5Na0.5TaO3", "second": "CaHf0.75Ti0.25O3"}, "junction": "K₀.₅Na₀.₅TaO₃/CaHf₀.₇₅Ti₀.₂₅O₃ on CaHf₀.₇₅Ti₀.₂₅O₃(001)", "structure": "perovskite", "substrate": "CaHf₀.₇₅Ti₀.₂₅O₃", "face": "(001)", "method": {"program": "dft", "version": "0.2.0 for most permittivities and relaxations of superlattices", "settings": "PAW at 520 eV. Each layer is relaxed in r²SCAN as a strained bulk crystal. Its band edges are those of a dielectric-dependent hybrid, which is PBE0 with its share of exact exchange set once to the inverse of the layer's electronic permittivity in r²SCAN. r²SCAN adds the shifts from a finer k-mesh and from spin–orbit coupling. The potentials at the atoms of an r²SCAN superlattice line up the two layers, whose middles are held while the interfaces relax, and the barriers are the mean of its two interfaces'."}, "check_against_measurements": {"summary": "The barrier for holes was compared with five measured junctions (Schafranek et al., 2011; Treske et al., 2015; Baniecki et al., 2017; Kim et al., 2019; Hoffmann et al., 2026), which are too few for a verdict. Two of the five are photoemission values that their authors think 0.3 and 0.4 eV too small, and two more junctions were left out since laboratories disagree. Its mean error was 0.58 eV in a value, more than the measured values' mean size of 0.34 eV, and 0.43 eV in a change between two junctions, which beats predicting no change (0.73 eV) only through one of the five. Two barriers calculated as 1.1 eV were measured as 0.16 and 0.30 eV, and one calculated as −0.54 eV as 0.15 eV. HSE06, which hadn't been chosen beforehand, did better on the same five, with 0.37 eV in a value and 0.16 eV in a change. The barrier for electrons did worse than predicting no change, with a mean error of 1.2 eV on six junctions, whose values were derived from valence offsets and gaps, or from tunnelling fits that their authors call underestimates (Kim et al., 2017 and 2019; Cho et al., 2021). Alloys and the gaps are unchecked.", "properties": {"barrier for holes": {"bar": "missed, with too few cases, an error in a change of 0.43 eV, against a bar of 0.35 and 0.73 for predicting no change, and an error in a value of 0.58 eV, against a bar of 0.17", "least_change_taken_as_resolved": "0.75 eV"}}, "failed": {"barrier for electrons": "an error in a change of 0.83 eV, against a bar of 0.13 and 0.27 for predicting no change"}}, "warnings": "An alloy is one small ordered cell, the interfaces are undoped, and the atoms don't vibrate. Whether a layer could be grown, or would relax its strain, separate or take another structure, is untested. Each bulk layer keeps a centre of inversion, so a ferroelectric is calculated unpolarised. The superlattice's free planes can polarise. In five junctions with a titanate, barring their moves in the plane changed the r²SCAN line-up by up to 0.05 eV. Relaxed in the DFT code's r²SCAN, eleven alloys' lattice constants lay from 0.1% below to 0.8% above the interpolated ones, so an alloy's strains can be out by that much. Two B cations in equal amounts are in rock-salt order, whose gap may be far from a random alloy's. The layers share an AO plane at one interface and a BO₂ plane at the other, and the barriers are the mean of the two. Those planes leave no charge even where the cations' valences differ, so any electron gas is left out.", "definitions": "The barrier for electrons is the second layer's conduction edge less the first's, and that for holes is the first's valence edge less the second's. Of the four methods, the last is the result, and the only one that the check against measurements speaks of. The substrate only sets the lattice in the plane. Strain is positive under tension, against a lattice that in an alloy is interpolated linearly between calculated ones.", "barriers_from_the_first_layer_into_the_second_eV": {"r²SCAN": {"electrons": 0.616, "holes": 0.025}, "HSE06": {"electrons": 0.835, "holes": 0.055}, "dielectric-dependent hybrid": {"electrons": 0.866, "holes": 0.14}, "that hybrid with spin–orbit coupling": {"electrons": 1.01, "holes": 0.119}}, "calculated_alignment": "straddling (type I)", "layers": [{"material": "K₀.₅Na₀.₅TaO₃", "is_an_ordered_model_of_an_alloy": true, "strains_along_the_cell_vectors_in_the_plane_percent": [0.25, 0.25], "principal_strains_in_the_plane_percent": [0.25, 0.25], "strain_along_the_growth_percent": 0.95, "mean_bonds_A": {"Ta–O": 1.978}, "mean_B_O_B_angles_degrees": {"in the plane": 179.0, "across the plane": 180.0}, "electronic_permittivity_r2scan": 4.77, "share_of_exact_exchange": 0.21, "orbitals_of_the_edges_r2scan": {"valence": {"O 2p": 1.0}, "conduction": {"Ta 5d": 1.0}}, "gap_eV": {"r²SCAN": 2.73, "HSE06": 3.686, "dielectric-dependent hybrid": 4.082, "that hybrid with spin–orbit coupling": 3.934}, "structure_before_relaxing_A": {"symbols": ["O", "O", "O", "O", "O", "O", "O", "O", "O", "O", "O", "O", "Ta", "Ta", "Ta", "Ta", "K", "Na", "K", "Na"], "cell": [[5.581, 0.0, 0.0], [0.0, 5.581, 0.0], [0.0, 0.0, 7.861144]], "positions": [[1.255725, 1.534775, -0.196527], [4.046225, 1.255725, 0.196527], [1.534775, 4.325275, -0.196527], [4.325275, 4.046225, 0.196527], [0.279053, 0.0, 1.965286], [2.511447, 2.7905, 1.965286], [1.255725, 1.534775, 4.127099], [4.046225, 1.255725, 3.734045], [1.534775, 4.325275, 4.127099], [4.325275, 4.046225, 3.734045], [-0.279053, 0.0, 5.895858], [3.069553, 2.7905, 5.895858], [0.0, 0.0, 0.0], [2.7905, 2.7905, 0.0], [0.0, 0.0, 3.930572], [2.7905, 2.7905, 3.930572], [2.7905, 0.0, 1.965286], [0.0, 2.7905, 1.965286], [2.7905, 0.0, 5.895858], [0.0, 2.7905, 5.895858]]}, "structure_after_relaxing_A": {"symbols": ["O", "O", "O", "O", "O", "O", "O", "O", "O", "O", "O", "O", "Ta", "Ta", "Ta", "Ta", "K", "Na", "K", "Na"], "cell": [[5.581, 0.0, 0.0], [0.0, 5.581, 0.0], [0.0, 0.0, 7.947785]], "positions": [[1.382267, 1.408233, 7.94845], [4.196507, 1.406007, -0.000185], [1.384493, 4.174993, 7.947969], [4.198733, 4.172767, -0.000665], [-0.000461, -0.00039, 1.986946], [2.791165, 2.790769, 1.986946], [1.382267, 1.408233, 3.973228], [4.196507, 1.406007, 3.974077], [1.384493, 4.174993, 3.973708], [4.198733, 4.172767, 3.974557], [5.581461, 0.00039, 5.960839], [2.789835, 2.790231, 5.960839], [-0.0, -0.0, -0.0], [2.7905, 2.7905, -0.0], [-0.0, -0.0, 3.973892], [2.7905, 2.7905, 3.973892], [2.79053, -1.5e-05, 1.986946], [-0.00016, 2.790293, 1.986946], [2.79047, 1.5e-05, 5.960839], [0.00016, 2.790707, 5.960839]]}}, {"material": "CaHf₀.₇₅Ti₀.₂₅O₃", "is_an_ordered_model_of_an_alloy": true, "strains_along_the_cell_vectors_in_the_plane_percent": [0.0, 0.0], "principal_strains_in_the_plane_percent": [0.0, 0.0], "strain_along_the_growth_percent": 0.06, "mean_bonds_A": {"Hf–O": 2.074, "Ti–O": 1.984}, "mean_B_O_B_angles_degrees": {"in the plane": 148.7, "across the plane": 147.9}, "electronic_permittivity_r2scan": 4.42, "share_of_exact_exchange": 0.226, "orbitals_of_the_edges_r2scan": {"valence": {"O 2p": 0.983, "Hf 5p": 0.007, "Hf 4f": 0.008}, "conduction": {"O 2p": 0.036, "Hf 5d": 0.185, "Ti 3d": 0.774}}, "gap_eV": {"r²SCAN": 3.37, "HSE06": 4.576, "dielectric-dependent hybrid": 5.087, "that hybrid with spin–orbit coupling": 5.063}, "structure_before_relaxing_A": {"symbols": ["O", "O", "O", "O", "O", "O", "O", "O", "O", "O", "O", "O", "Hf", "Hf", "Hf", "Ti", "Ca", "Ca", "Ca", "Ca"], "cell": [[5.581, 0.0, 0.0], [0.0, 5.581, 0.0], [0.0, 0.0, 7.893]], "positions": [[1.255725, 1.534775, -0.197318], [4.046225, 1.255725, 0.197318], [1.534775, 4.325275, -0.197318], [4.325275, 4.046225, 0.197318], [0.27906, 0.0, 1.97325], [2.51144, 2.7905, 1.97325], [1.255725, 1.534775, 4.143818], [4.046225, 1.255725, 3.749182], [1.534775, 4.325275, 4.143818], [4.325275, 4.046225, 3.749182], [-0.27906, 0.0, 5.91975], [3.06956, 2.7905, 5.91975], [0.0, 0.0, 0.0], [2.7905, 2.7905, 0.0], [0.0, 0.0, 3.9465], [2.7905, 2.7905, 3.9465], [2.7905, 0.0, 1.97325], [0.0, 2.7905, 1.97325], [2.7905, 0.0, 5.91975], [0.0, 2.7905, 5.91975]]}, "structure_after_relaxing_A": {"symbols": ["O", "O", "O", "O", "O", "O", "O", "O", "O", "O", "O", "O", "Hf", "Hf", "Hf", "Ti", "Ca", "Ca", "Ca", "Ca"], "cell": [[5.581, 0.0, 0.0], [0.0, 5.581, 0.0], [0.013885, 0.050925, 7.897583]], "positions": [[1.103027, 1.7512, 7.467252], [3.878329, 1.092755, 0.417528], [1.716556, 4.539171, 7.480054], [4.491858, 3.880726, 0.430331], [0.56008, 0.206214, 1.981086], [2.273006, 2.971693, 2.039629], [1.214842, 1.684885, 4.33358], [3.920847, 1.224883, 3.571601], [1.674038, 4.407043, 4.325982], [4.380043, 3.947041, 3.564003], [5.034805, -0.155288, 5.916497], [3.321879, 2.660233, 5.857954], [0.0, 0.0, 0.0], [2.7905, 2.7905, 0.0], [0.006942, 0.025463, 3.948791], [2.797442, 2.815963, 3.948791], [2.844438, -0.247578, 2.036671], [-0.05052, 2.572146, 2.030655], [2.750447, 0.298504, 5.860912], [0.064405, 3.05978, 5.866928]]}}], "superlattice": {"thicknesses_A": {"CaHf₀.₇₅Ti₀.₂₅O₃": 21.7, "K₀.₅Na₀.₅TaO₃": 25.8}, "atoms_held": [1, 3, 6, 8, 11, 14, 17, 20, 23, 26, 29, 31, 34, 36, 39, 42, 45, 48, 51, 53, 56, 59, 63, 66, 70, 73, 76, 79, 82, 85, 89, 92, 95, 98, 102, 105, 108, 111, 115, 118], "structure_before_relaxing_A": {"symbols": ["O", "O", "O", "O", "O", "O", "O", "O", "O", "O", "O", "O", "O", "O", "O", "O", "O", "O", "O", "O", "O", "O", "O", "O", "O", "O", "O", "O", "O", "O", "O", "O", "O", "Hf", "Hf", "Hf", "Hf", "Hf", "Hf", "Hf", "Hf", "Ti", "Ti", "Ti", "Ca", "Ca", "Ca", "Ca", "Ca", "Ca", "Ca", "Ca", "Ca", "Ca", "Ca", "O", "O", "O", "O", "O", "O", "O", "O", "O", "O", "O", "O", "O", "O", "O", "O", "O", "O", "O", "O", "O", "O", "O", "O", "O", "O", "O", "O", "O", "O", "O", "O", "O", "O", "O", "O", "O", "O", "O", "Ta", "Ta", "Ta", "Ta", "Ta", "Ta", "Ta", "Ta", "Ta", "Ta", "Ta", "Ta", "Ta", "K", "K", "K", "Na", "Na", "Na", "K", "K", "K", "K", "Na", "Na", "Na"], "cell": [[5.581, 0.0, 0.0], [0.0, 5.581, 0.0], [0.038184, 0.140044, 47.548654]], "positions": [[1.127326, 1.840318, 47.118324], [1.103027, 1.7512, 7.467252], [1.116912, 1.802125, 15.364835], [3.892214, 1.14368, 8.315111], [3.906099, 1.194605, 16.212694], [1.740855, 4.628289, 47.131126], [1.716556, 4.539171, 7.480054], [1.730441, 4.590096, 15.377637], [4.505743, 3.931651, 8.327914], [4.519628, 3.982576, 16.225497], [0.56008, 0.206214, 1.981086], [0.573965, 0.257139, 9.878669], [0.58785, 0.308064, 17.776252], [2.273006, 2.971693, 2.039629], [2.286891, 3.022618, 9.937212], [2.300776, 3.073543, 17.834795], [1.214842, 1.684885, 4.33358], [1.228727, 1.73581, 12.231163], [1.242612, 1.786735, 20.128746], [3.920847, 1.224883, 3.571601], [3.934732, 1.275808, 11.469184], [3.948617, 1.326733, 19.366767], [1.674038, 4.407043, 4.325982], [1.687923, 4.457968, 12.223565], [1.701808, 4.508893, 20.121148], [4.380043, 3.947041, 3.564003], [4.393928, 3.997966, 11.461586], [4.407813, 4.048891, 19.359169], [5.034805, 5.425712, 5.916497], [5.04869, 5.476637, 13.81408], [3.321879, 2.660233, 5.857954], [3.335764, 2.711158, 13.755537], [3.349649, 2.762083, 21.65312], [0.0, -0.0, 0.0], [0.013885, 0.050925, 7.897583], [0.02777, 0.10185, 15.795166], [2.804385, 2.841425, 7.897583], [2.81827, 2.89235, 15.795166], [0.006942, 0.025463, 3.948791], [0.020827, 0.076388, 11.846374], [0.034712, 0.127313, 19.743957], [2.797442, 2.815963, 3.948791], [2.811327, 2.866888, 11.846374], [2.825212, 2.917813, 19.743957], [2.844438, 5.333422, 2.036671], [2.858323, 5.384347, 9.934254], [2.872208, 5.435272, 17.831837], [5.53048, 2.572146, 2.030655], [5.544365, 2.623071, 9.928238], [5.55825, 2.673996, 17.825821], [2.750447, 0.298504, 5.860912], [2.764332, 0.349429, 13.758495], [0.064405, 3.05978, 5.866928], [0.07829, 3.110705, 13.764511], [0.092175, 3.16163, 21.662094], [1.420451, 1.548277, 23.705965], [1.420451, 1.548277, 31.65375], [1.420451, 1.548277, 39.601535], [4.234691, 1.546051, 23.705115], [4.234691, 1.546051, 31.6529], [4.234691, 1.546051, 39.600685], [4.234691, 1.546051, 47.54847], [1.422677, 4.315037, 23.705484], [1.422677, 4.315037, 31.653269], [1.422677, 4.315037, 39.601054], [4.236917, 4.312811, 23.704635], [4.236917, 4.312811, 31.65242], [4.236917, 4.312811, 39.600205], [4.236917, 4.312811, 47.54799], [0.037723, 0.139654, 25.692246], [0.037723, 0.139654, 33.640031], [0.037723, 0.139654, 41.587816], [2.829349, 2.930813, 25.692246], [2.829349, 2.930813, 33.640031], [2.829349, 2.930813, 41.587816], [1.420451, 1.548277, 27.678528], [1.420451, 1.548277, 35.626313], [1.420451, 1.548277, 43.574098], [4.234691, 1.546051, 27.679377], [4.234691, 1.546051, 35.627162], [4.234691, 1.546051, 43.574947], [1.422677, 4.315037, 27.679008], [1.422677, 4.315037, 35.626793], [1.422677, 4.315037, 43.574578], [4.236917, 4.312811, 27.679857], [4.236917, 4.312811, 35.627642], [4.236917, 4.312811, 43.575427], [0.038645, 0.140434, 21.718354], [0.038645, 0.140434, 29.666139], [0.038645, 0.140434, 37.613924], [0.038645, 0.140434, 45.561709], [2.828019, 2.930275, 29.666139], [2.828019, 2.930275, 37.613924], [2.828019, 2.930275, 45.561709], [0.038184, 0.140044, 23.7053], [0.038184, 0.140044, 31.653085], [0.038184, 0.140044, 39.60087], [2.828684, 2.930544, 23.7053], [2.828684, 2.930544, 31.653085], [2.828684, 2.930544, 39.60087], [2.7905, 2.7905, 0.0], [0.038184, 0.140044, 27.679192], [0.038184, 0.140044, 35.626977], [0.038184, 0.140044, 43.574762], [2.828684, 2.930544, 27.679192], [2.828684, 2.930544, 35.626977], [2.828684, 2.930544, 43.574762], [2.828714, 0.140029, 25.692246], [2.828714, 0.140029, 33.640031], [2.828714, 0.140029, 41.587816], [0.038024, 2.930337, 25.692246], [0.038024, 2.930337, 33.640031], [0.038024, 2.930337, 41.587816], [2.828654, 0.140059, 21.718354], [2.828654, 0.140059, 29.666139], [2.828654, 0.140059, 37.613924], [2.828654, 0.140059, 45.561709], [0.038344, 2.930751, 29.666139], [0.038344, 2.930751, 37.613924], [0.038344, 2.930751, 45.561709]]}, "structure_after_relaxing_A": {"symbols": ["O", "O", "O", "O", "O", "O", "O", "O", "O", "O", "O", "O", "O", "O", "O", "O", "O", "O", "O", "O", "O", "O", "O", "O", "O", "O", "O", "O", "O", "O", "O", "O", "O", "Hf", "Hf", "Hf", "Hf", "Hf", "Hf", "Hf", "Hf", "Ti", "Ti", "Ti", "Ca", "Ca", "Ca", "Ca", "Ca", "Ca", "Ca", "Ca", "Ca", "Ca", "Ca", "O", "O", "O", "O", "O", "O", "O", "O", "O", "O", "O", "O", "O", "O", "O", "O", "O", "O", "O", "O", "O", "O", "O", "O", "O", "O", "O", "O", "O", "O", "O", "O", "O", "O", "O", "O", "O", "O", "O", "Ta", "Ta", "Ta", "Ta", "Ta", "Ta", "Ta", "Ta", "Ta", "Ta", "Ta", "Ta", "Ta", "K", "K", "K", "Na", "Na", "Na", "K", "K", "K", "K", "Na", "Na", "Na"], "cell": [[5.581, 0.0, 0.0], [0.0, 5.581, 0.0], [0.038184, 0.140044, 47.548654]], "positions": [[1.123327, 1.932488, 47.330256], [1.103027, 1.7512, 7.467252], [1.121343, 1.790031, 15.334151], [3.892214, 1.14368, 8.315111], [3.879438, 1.180576, 16.193996], [1.725046, 4.609801, 47.524133], [1.716556, 4.539171, 7.480054], [1.71621, 4.585188, 15.388524], [4.505743, 3.931651, 8.327914], [4.51052, 3.983575, 16.244595], [0.475934, 0.243141, 1.990812], [0.573965, 0.257139, 9.878669], [0.553372, 0.349873, 17.779775], [2.326156, 2.891701, 2.021836], [2.286891, 3.022618, 9.937212], [2.304276, 3.024191, 17.810528], [1.201806, 1.682037, 4.345065], [1.228727, 1.73581, 12.231163], [1.149985, 1.851417, 20.088877], [3.880432, 1.200976, 3.602159], [3.934732, 1.275808, 11.469184], [3.94035, 1.393613, 19.388907], [1.662117, 4.402221, 4.284028], [1.687923, 4.457968, 12.223565], [1.579186, 4.438268, 19.921391], [4.373786, 3.932763, 3.558417], [4.393928, 3.997966, 11.461586], [4.316171, 4.11553, 19.439268], [5.025367, 5.415287, 5.921448], [5.04869, 5.476637, 13.81408], [3.318941, 2.667164, 5.855074], [3.335764, 2.711158, 13.755537], [3.163599, 2.954236, 21.761656], [-0.007285, 0.004468, -0.002409], [0.013885, 0.050925, 7.897583], [0.014935, 0.114947, 15.798786], [2.804385, 2.841425, 7.897583], [2.816096, 2.890775, 15.77367], [-0.0114, 0.041391, 3.953346], [0.020827, 0.076388, 11.846374], [0.010188, 0.133092, 19.738858], [2.815455, 2.809731, 3.963049], [2.811327, 2.866888, 11.846374], [2.710779, 2.898392, 19.675784], [2.796058, 5.344979, 2.015042], [2.858323, 5.384347, 9.934254], [2.842032, 5.450217, 17.848435], [5.526529, 2.6113, 1.961204], [5.544365, 2.623071, 9.928238], [5.520155, 2.722239, 17.904571], [2.740073, 0.293162, 5.845402], [2.764332, 0.349429, 13.758495], [0.070478, 3.065174, 5.862869], [0.07829, 3.110705, 13.764511], [0.028941, 3.126041, 21.699533], [1.28405, 1.683695, 23.504764], [1.420451, 1.548277, 31.65375], [1.423347, 1.55167, 39.565545], [4.114698, 1.404447, 23.807358], [4.234691, 1.546051, 31.6529], [4.236999, 1.552826, 39.617706], [3.933733, 1.392063, 47.936141], [1.535068, 4.400347, 23.604737], [1.422677, 4.315037, 31.653269], [1.424553, 4.317156, 39.583467], [4.403285, 4.150645, 23.900385], [4.236917, 4.312811, 31.65242], [4.236873, 4.315253, 39.63342], [4.370201, 4.137255, 47.957573], [0.15769, 0.184631, 25.705296], [0.037723, 0.139654, 33.640031], [0.110102, 0.17004, 41.576673], [2.685034, 2.892066, 25.6982], [2.829349, 2.930813, 33.640031], [2.751541, 2.913444, 41.594283], [1.408298, 1.555742, 27.760056], [1.420451, 1.548277, 35.626313], [1.415891, 1.585971, 43.680312], [4.226838, 1.534529, 27.647215], [4.234691, 1.546051, 35.627162], [4.229717, 1.532519, 43.513876], [1.43031, 4.324479, 27.72134], [1.422677, 4.315037, 35.626793], [1.474817, 4.344217, 43.629869], [4.250405, 4.300569, 27.610043], [4.236917, 4.312811, 35.627642], [4.283557, 4.284988, 43.448341], [-0.175247, -0.035664, 21.807803], [0.00877, 0.126054, 29.670094], [0.038645, 0.140434, 37.613924], [-0.097692, 0.052555, 45.510403], [2.868081, 2.938777, 29.66696], [2.828019, 2.930275, 37.613924], [3.067737, 2.96968, 45.597457], [0.03655, 0.198071, 23.739531], [0.038184, 0.140044, 31.653085], [0.044755, 0.141437, 39.602207], [2.872597, 2.980038, 23.672689], [2.828684, 2.930544, 31.653085], [2.824418, 2.928589, 39.600103], [2.714319, 2.796934, 0.016735], [0.045658, 0.136087, 27.698429], [0.038184, 0.140044, 35.626977], [0.045554, 0.154999, 43.575452], [2.822572, 2.919431, 27.665933], [2.828684, 2.930544, 35.626977], [2.852894, 2.951619, 43.572442], [2.840048, 0.124324, 25.727309], [2.828714, 0.140029, 33.640031], [2.839765, 0.144335, 41.580271], [0.07793, 2.958114, 25.767185], [0.038024, 2.930337, 33.640031], [0.054398, 2.933923, 41.563528], [2.798618, 0.224457, 21.688338], [2.830227, 0.136361, 29.672286], [2.828654, 0.140059, 37.613924], [2.824936, 0.191212, 45.524711], [0.029831, 2.929328, 29.680749], [0.038344, 2.930751, 37.613924], [0.014837, 2.977358, 45.41366]]}}, "run_times": ["r²SCAN relaxation of a strained layer in the DFT code, 4 runs (20 atoms): 31 to 91 s each on 16 vCPUs (AMD EPYC, Intel Xeon).", "r²SCAN bands and permittivity of a strained layer in the DFT code, 2 runs (20 atoms): 57 to 88 s each on 16 vCPUs (AMD EPYC).", "r²SCAN, HSE06, dielectric-dependent hybrid and spin–orbit levels of a strained layer in the DFT code, 2 runs (20 atoms): 172 to 283 s each on 16 vCPUs (AMD EPYC, Intel Xeon).", "r²SCAN relaxation of the superlattice (120 atoms): 222 s on 16 vCPUs (AMD EPYC)."]}